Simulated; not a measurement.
{"series": "Ions by the loss of NH2 from Si(NH2)(OMe)ₙ, in the gas", "what_changes": "the number of OMe ligands, n", "about": "These values are gathered from the members' own records, and the series may have further members that aren't given here. A pair of members is compared in the methods that have both. The methods disagree on it if two put it in opposite orders, each by more than any stated margin, and it's otherwise too close to tell if one is within that margin. Signs are counted likewise. A percentage is null where the mean size is within the margin. Agreement between methods doesn't show that they're right.", "quantities": [{"quantity": "the threshold at 0 K of dissociative attachment, with the electron on what is lost, in eV", "methods_and_checks": ["A threshold is the least energy that an electron has to bring for the parts at rest, with no barrier or resonance calculated, and a negative one means that the step gives out energy. Single points in PySCF, in a triple-zeta basis with diffuse functions (quadruple zeta for CCSD(T)), on ωB97X-D3(BJ) structures, with a shared spin–orbit shift and, unless the value is vertical, zero-point energy. A member may never have been made. Each ion has the lowest form that any start reached. Other isomers weren't searched for, and may lie lower. Thresholds of attachment aren't checked against measurements."], "members": [{"member": "e⁻ + Si(NH2) → Si + NH2⁻", "ωB97M-V": 3.76, "PBE0-D3(BJ)": 3.8, "r²SCAN-D4": 3.76, "B2GP-PLYP-D3(BJ)": 3.69, "CCSD(T)": 3.62}, {"member": "e⁻ + Si(NH2)(OMe) → Si(OMe) + NH2⁻", "ωB97M-V": 3.85, "PBE0-D3(BJ)": 3.78, "r²SCAN-D4": 3.73, "B2GP-PLYP-D3(BJ)": 3.75, "CCSD(T)": 3.72}, {"member": "e⁻ + Si(NH2)(OMe)2 → Si(OMe)2 + NH2⁻", "ωB97M-V": 1.62, "PBE0-D3(BJ)": 1.98, "r²SCAN-D4": 2.04, "B2GP-PLYP-D3(BJ)": 1.8, "CCSD(T)": 1.7}, {"member": "e⁻ + Si(NH2)(OMe)3 → Si(OMe)3 + NH2⁻", "ωB97M-V": 4.34, "PBE0-D3(BJ)": 4.19, "r²SCAN-D4": 4.08, "B2GP-PLYP-D3(BJ)": 4.23, "CCSD(T)": 4.24}], "agreement": {"margin": 0.05, "all methods": {"on_each_member's_sign": {"agree": 4, "disagree": 0}, "on_each_pair's_order": {"agree": 5, "disagree": 0, "too_close_to_tell": 1}}, "PBE0-D3(BJ) against ωB97M-V": {"on_each_member's_sign": {"agree": 4, "disagree": 0}, "on_each_pair's_order": {"agree": 5, "disagree": 0, "too_close_to_tell": 1}, "mean_difference": 0.045, "mean_absolute_difference_as_percent_of_the_mean_size": 4.6, "mean_absolute_difference_in_changes_between_members_as_percent_of_their_mean_size": 19.9}, "r²SCAN-D4 against ωB97M-V": {"on_each_member's_sign": {"agree": 4, "disagree": 0}, "on_each_pair's_order": {"agree": 5, "disagree": 0, "too_close_to_tell": 1}, "mean_difference": 0.01, "mean_absolute_difference_as_percent_of_the_mean_size": 5.9, "mean_absolute_difference_in_changes_between_members_as_percent_of_their_mean_size": 26.2}, "B2GP-PLYP-D3(BJ) against ωB97M-V": {"on_each_member's_sign": {"agree": 4, "disagree": 0}, "on_each_pair's_order": {"agree": 6, "disagree": 0}, "mean_difference": -0.025, "mean_absolute_difference_as_percent_of_the_mean_size": 3.4, "mean_absolute_difference_in_changes_between_members_as_percent_of_their_mean_size": 10.9}, "CCSD(T) against ωB97M-V": {"on_each_member's_sign": {"agree": 4, "disagree": 0}, "on_each_pair's_order": {"agree": 6, "disagree": 0}, "mean_difference": -0.0725, "mean_absolute_difference_as_percent_of_the_mean_size": 3.3, "mean_absolute_difference_in_changes_between_members_as_percent_of_their_mean_size": 8.4}}}, {"quantity": "the threshold at 0 K of dissociative ionisation, in eV", "methods_and_checks": ["A threshold is the least energy that an electron has to bring for the parts at rest, with no barrier or resonance calculated, and a negative one means that the step gives out energy. Single points in PySCF, in a triple-zeta basis with diffuse functions (quadruple zeta for CCSD(T)), on ωB97X-D3(BJ) structures, with a shared spin–orbit shift and, unless the value is vertical, zero-point energy. A member may never have been made. Each ion has the lowest form that any start reached. Other isomers weren't searched for, and may lie lower. The check that follows covers only the members that are marked as within it. On 16 measured thresholds of dissociative ionisation (of halomethanes, three hydrides and three carbonyls), ωB97M-V is off by a mean of 0.25 eV (2.1%), which passes the limit of 3% that was set beforehand, as do its trends."], "members": [{"member": "e⁻ + Si(NH2) → Si⁺ + NH2 + 2 e⁻", "ωB97M-V": 12.33, "PBE0-D3(BJ)": 12.53, "r²SCAN-D4": 12.59, "B2GP-PLYP-D3(BJ)": 12.34, "CCSD(T)": 12.45}, {"member": "e⁻ + Si(NH2)(OMe) → Si(OMe)⁺ + NH2 + 2 e⁻", "ωB97M-V": 10.54, "PBE0-D3(BJ)": 10.67, "r²SCAN-D4": 10.63, "B2GP-PLYP-D3(BJ)": 10.54, "CCSD(T)": 10.65}, {"member": "e⁻ + Si(NH2)(OMe)2 → Si(OMe)2⁺ + NH2 + 2 e⁻", "ωB97M-V": 10.89, "PBE0-D3(BJ)": 10.95, "r²SCAN-D4": 10.85, "B2GP-PLYP-D3(BJ)": 10.87, "CCSD(T)": 11.01}, {"member": "e⁻ + Si(NH2)(OMe)3 → Si(OMe)3⁺ + NH2 + 2 e⁻", "ωB97M-V": 10.97, "PBE0-D3(BJ)": 10.9, "r²SCAN-D4": 10.83, "B2GP-PLYP-D3(BJ)": 10.85, "CCSD(T)": 10.99}], "agreement": {"margin": 0.05, "all methods": {"on_each_member's_sign": {"agree": 4, "disagree": 0}, "on_each_pair's_order": {"agree": 5, "disagree": 0, "too_close_to_tell": 1}}, "PBE0-D3(BJ) against ωB97M-V": {"on_each_member's_sign": {"agree": 4, "disagree": 0}, "on_each_pair's_order": {"agree": 5, "disagree": 0, "too_close_to_tell": 1}, "mean_difference": 0.08, "mean_absolute_difference_as_percent_of_the_mean_size": 1.0, "mean_absolute_difference_in_changes_between_members_as_percent_of_their_mean_size": 16.1}, "r²SCAN-D4 against ωB97M-V": {"on_each_member's_sign": {"agree": 4, "disagree": 0}, "on_each_pair's_order": {"agree": 5, "disagree": 0, "too_close_to_tell": 1}, "mean_difference": 0.0425, "mean_absolute_difference_as_percent_of_the_mean_size": 1.2, "mean_absolute_difference_in_changes_between_members_as_percent_of_their_mean_size": 24.4}, "B2GP-PLYP-D3(BJ) against ωB97M-V": {"on_each_member's_sign": {"agree": 4, "disagree": 0}, "on_each_pair's_order": {"agree": 5, "disagree": 0, "too_close_to_tell": 1}, "mean_difference": -0.0325, "mean_absolute_difference_as_percent_of_the_mean_size": 0.3, "mean_absolute_difference_in_changes_between_members_as_percent_of_their_mean_size": 7.5}, "CCSD(T) against ωB97M-V": {"on_each_member's_sign": {"agree": 4, "disagree": 0}, "on_each_pair's_order": {"agree": 5, "disagree": 0, "too_close_to_tell": 1}, "mean_difference": 0.0925, "mean_absolute_difference_as_percent_of_the_mean_size": 0.8, "mean_absolute_difference_in_changes_between_members_as_percent_of_their_mean_size": 5.7}}}, {"quantity": "the threshold at 0 K of dissociative attachment, with the electron on what remains, in eV", "methods_and_checks": ["A threshold is the least energy that an electron has to bring for the parts at rest, with no barrier or resonance calculated, and a negative one means that the step gives out energy. Single points in PySCF, in a triple-zeta basis with diffuse functions (quadruple zeta for CCSD(T)), on ωB97X-D3(BJ) structures, with a shared spin–orbit shift and, unless the value is vertical, zero-point energy. A member may never have been made. Each ion has the lowest form that any start reached. Other isomers weren't searched for, and may lie lower. Thresholds of attachment aren't checked against measurements."], "members": [{"member": "e⁻ + Si(NH2) → Si⁻ + NH2", "ωB97M-V": 3.15, "PBE0-D3(BJ)": 2.9, "r²SCAN-D4": 2.77, "B2GP-PLYP-D3(BJ)": 3.09, "CCSD(T)": 2.94}, {"member": "e⁻ + Si(NH2)(OMe) → Si(OMe)⁻ + NH2", "ωB97M-V": 4.16, "PBE0-D3(BJ)": 3.75, "r²SCAN-D4": 3.62, "B2GP-PLYP-D3(BJ)": 4.01, "CCSD(T)": 3.98}, {"member": "e⁻ + Si(NH2)(OMe)3 → Si(OMe)3⁻ + NH2", "ωB97M-V": 3.48, "PBE0-D3(BJ)": 3.43, "r²SCAN-D4": 3.39, "B2GP-PLYP-D3(BJ)": 3.57, "CCSD(T)": 3.53}], "agreement": {"margin": 0.05, "all methods": {"on_each_member's_sign": {"agree": 3, "disagree": 0}, "on_each_pair's_order": {"agree": 3, "disagree": 0}}, "PBE0-D3(BJ) against ωB97M-V": {"on_each_member's_sign": {"agree": 3, "disagree": 0}, "on_each_pair's_order": {"agree": 3, "disagree": 0}, "mean_difference": -0.237, "mean_absolute_difference_as_percent_of_the_mean_size": 6.6, "mean_absolute_difference_in_changes_between_members_as_percent_of_their_mean_size": 35.6}, "r²SCAN-D4 against ωB97M-V": {"on_each_member's_sign": {"agree": 3, "disagree": 0}, "on_each_pair's_order": {"agree": 3, "disagree": 0}, "mean_difference": -0.337, "mean_absolute_difference_as_percent_of_the_mean_size": 9.4, "mean_absolute_difference_in_changes_between_members_as_percent_of_their_mean_size": 44.6}, "B2GP-PLYP-D3(BJ) against ωB97M-V": {"on_each_member's_sign": {"agree": 3, "disagree": 0}, "on_each_pair's_order": {"agree": 3, "disagree": 0}, "mean_difference": -0.04, "mean_absolute_difference_as_percent_of_the_mean_size": 2.8, "mean_absolute_difference_in_changes_between_members_as_percent_of_their_mean_size": 23.8}, "CCSD(T) against ωB97M-V": {"on_each_member's_sign": {"agree": 3, "disagree": 0}, "on_each_pair's_order": {"agree": 3, "disagree": 0}, "mean_difference": -0.113, "mean_absolute_difference_as_percent_of_the_mean_size": 4.1, "mean_absolute_difference_in_changes_between_members_as_percent_of_their_mean_size": 25.7}}}]}